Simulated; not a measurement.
{"formula": "CaFeV(P2O7)2", "space_group": "P1", "property": "band gap", "method": {"name": "HSE06, without phonons or spin–orbit coupling", "program": "dft", "known_error": "In our tests on 44 magnetic insulators of 3d metals, HSE06 missed the measured gap, mostly an edge of absorption, by 0.7 eV on average, and was usually too wide."}, "notes": ["The least direct gap is taken within one spin.", "HSE06's band edges were sought on its k-mesh, at points where the ground state's bands lie at or near their edges, and where its own levels pointed to a narrower gap. So a place that symmetry doesn't fix is usually taken from those bands, and is only rough.", "Excitations within a partly filled d shell can absorb light far below this gap.", "Coordinates of k are in the reciprocal axes of the conventional cell.", "The remaining notes are on the crystal's structure and ground state.", "r²SCAN+U can choose the wrong magnetic order, or give one to a crystal that really has none."], "caution": "The crystal's structure or ground state is in some doubt; see the notes after the results.", "structure": {"cell": {"a": 4.924, "b": 7.002, "c": 8.251, "alpha": 89.84, "beta": 89.7, "gamma": 73.68}, "sites": [["Ca", "1a", -0.0051, -0.0014, 0.0004], ["Fe", "1a", 0.5156, 0.1102, 0.6056], ["V", "1a", 0.094, 0.5499, 0.1203], ["P", "1a", 0.0704, 0.9443, 0.3836], ["P", "1a", 0.5534, 0.7282, 0.8765], ["P", "1a", 0.6793, 0.3434, 0.3068], ["P", "1a", 0.9249, 0.3447, 0.789], ["O", "1a", 0.0269, 0.336, 0.9653], ["O", "1a", 0.1428, 0.7835, 0.2549], ["O", "1a", 0.1566, 0.3104, 0.6658], ["O", "1a", 0.3041, 0.6691, 0.9472], ["O", "1a", 0.3299, 0.0016, 0.4351], ["O", "1a", 0.4461, 0.3614, 0.1821], ["O", "1a", 0.4381, 0.9235, 0.7871], ["O", "1a", 0.5876, 0.3324, 0.4792], ["O", "1a", 0.7213, 0.5634, 0.7537], ["O", "1a", 0.751, 0.1939, 0.7853], ["O", "1a", 0.7618, 0.7522, 0.0077], ["O", "1a", 0.8477, 0.4923, 0.2819], ["O", "1a", 0.8775, 0.9244, 0.5207], ["O", "1a", 0.892, 0.1269, 0.2634]], "relaxed_in": "r²SCAN+U (U = 2.5 eV on Fe and 1 eV on V)", "starting_structure": "a calculated one from the Alexandria database"}, "values": {"band_gap_eV": 2.78, "gap_type": "indirect, but nearly direct", "valence_top_at": "zone-boundary point k = (0.5, 0, 0)", "conduction_bottom_at": "zone-boundary point k = (0, 0.5, 0)", "least_direct_gap_eV": 2.8, "least_direct_gap_at": "near k = (0.45, −0.22, 0.25)", "sizes_of_the_largest_moments_within_atomic_spheres_μB": {"Fe": 4.09, "V": 1.51}}, "ground_state": {"method": "r²SCAN+U", "program": "dft", "energy_above_hull_meV_per_atom": 34, "band_gap_eV": 1.55, "magnetic_order": "ferrimagnetic", "kind_of_order_is_decided_in_this_method": false}, "notes_on_the_results": {"notes": ["Both edges belong to the minority spin.", "The remaining notes are on the crystal's structure and ground state.", "Another structure of this formula, one from the Materials Project in space group P1 too but with its atoms arranged differently, lies 15 meV per atom below the crystal.", "The magnetic order is undecided, since the lowest states are too close to rank with confidence."]}, "run_times": {"this_property": ["HSE06 single point with band energies (21 atoms, 32 k-points, bands at 7 k-points, spin-polarised): 1.9 min on 16 vCPUs (AMD EPYC)."]}}